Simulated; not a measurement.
{"formula": "Ni2Sc2O7", "space_group": "Fd-3m", "property": "Seebeck coefficient against doping and temperature", "of": {"carriers": "holes"}, "method": {"name": "Boltzmann equation at a constant relaxation time, on r²SCAN+U's bands with spin–orbit coupling", "program": "The DFT code and BoltzTraP2 26.3.1", "known_error": "In our only tests with gaps over 1 eV in r²SCAN, on three oxides and TiCoSb, whose gaps reach 2.2 eV, it fell short of all 14 measured coefficients, typically by a third."}, "notes": ["BoltzTraP2 interpolated the bands from 51 k-points that symmetry leaves distinct, and misses further points near the edges by about 2 meV.", "Each mass is that of one parabolic band with as many holes and the same conductivity or Seebeck coefficient. Those are of the holes alone, and count the undoped crystal's own among them.", "While one sign of carrier conducts, the coefficient depends on how the relaxation time changes with energy, and not on its length. The second set of values has scattering in proportion to the density of states, which in doped crystals missed measurements by more, nearly always falling short, and sometimes had the wrong sign.", "Doping only moves the Fermi level in the static crystal's bands, which is crude at 10²¹ per cm³. Phonon drag and polarons are left out, and whether the crystal can be so doped or so heated isn't calculated.", "The remaining notes are on the crystal's structure and ground state.", "In a compound of low-spin Fe, Co or Ni without moments, the gap in r²SCAN+U can be too wide as well as too narrow."], "caution": "Some of these results are doubtful; see the notes after them.", "structure": {"origin_choice": 2, "cell": {"a": 9.452}, "sites": [["Ni", "16c", 0, 0, 0], ["Sc", "16d", 0.5, 0.5, 0.5], ["O", "8b", 0.375, 0.375, 0.375], ["O", "48f", 0.3351, 0.125, 0.125]], "relaxed_in": "r²SCAN+U (U = 2.4 eV on Ni)", "starting_structure": "a guess, made by putting other elements into another crystal's structure, and relaxing or resizing it with learned potentials"}, "values": {"net_doping_per_cm3": [1e+18, 1e+19, 1e+20, 1e+21], "seebeck_coefficient_microvolt_per_K": {"300 K": [685, 487, 292, 119], "600 K": [770, 574, 376, 186], "900 K": [36, 569, 414, 218]}, "seebeck_coefficient_with_scattering_by_density_of_states_microvolt_per_K": {"300 K": [623, 426, 232, 65], "600 K": [704, 515, 318, 130], "900 K": [-410, 402, 376, 188]}, "conductivity_over_relaxation_time_1e18_per_ohm_m_s": {"300 K": [0.019, 0.19, 1.8, 16], "600 K": [0.014, 0.14, 1.3, 12], "900 K": [0.035, 0.1, 0.99, 9.2]}, "undoped_seebeck_coefficient_microvolt_per_K": {"600 K": -249, "900 K": -219}, "undoped_seebeck_coefficient_with_scattering_by_density_of_states_microvolt_per_K": {"600 K": -725, "900 K": -501}, "undoped_conductivity_over_relaxation_time_1e18_per_ohm_m_s": {"600 K": 0.00088, "900 K": 0.038}, "undoped_carriers_of_each_sign_per_cm3": {"600 K": 2.2e+16, "900 K": 1.2e+18}, "fermi_level_below_the_valence_band_top_eV": {"300 K": [-0.14, -0.08, -0.02, 0.07], "600 K": [-0.35, -0.23, -0.11, 0.02], "900 K": [-0.54, -0.4, -0.22, -0.03]}, "conductivity_mass_in_electron_masses": {"300 K": [1.5, 1.5, 1.5, 1.7], "600 K": [2.1, 2.1, 2.1, 2.3], "900 K": [2.8, 2.8, 2.8, 3.1]}, "seebeck_mass_in_electron_masses": {"300 K": [4.4, 4.4, 4.4, 4.5], "600 K": [4.3, 4.3, 4.3, 4.2], "900 K": [3.9, 3.9, 3.9, 3.7]}, "highest_power_factor_over_relaxation_time_1e10_W_per_m_K2_s": {"300 K": 24, "600 K": 42, "900 K": 44}, "doping_at_that_power_factor_per_cm3": {"300 K": 6e+20, "600 K": 1e+21, "900 K": 1e+21}, "seebeck_coefficient_at_that_power_factor_microvolt_per_K": {"300 K": 150, "600 K": 186, "900 K": 218}, "gap_of_these_bands_eV": 1.0}, "ground_state": {"method": "r²SCAN+U", "program": "dft", "energy_above_hull_meV_per_atom": 43, "magnetic_order": "none"}, "notes_on_the_results": {"notes": ["The undoped crystal's own electrons and holes change the coefficient by 10 μV/K or more up to 10¹⁹ per cm³ at 900 K, and the second set's often at heavier doping and lower temperature too. Those values hang on the gap, and on giving electrons and holes the same relaxation time. HSE06 gives these bands a gap of 1.99 eV.", "The bands have a gap of 1.00 eV, against a gap of 1.01 eV without spin–orbit coupling.", "Within 0.3 eV of their top, the valence bands have maxima at X (3 valleys, shared by 2 bands), at Γ (one valley, shared by 2 bands, 0.14 eV lower) and at Γ (one valley, 0.19 eV lower). Valleys with a barrier of under 15 meV between them count as one.", "The undoped values hang on the gap, and the coefficient above all on the assumption that electrons and holes have the same relaxation time. At 600 K they hold only for a perfect crystal, since a real one's defects can outnumber so few carriers. At 600 K the coefficient can be tens of μV/K off, since the sums count no state over 18 kT from the Fermi level. At 300 K the gap is too wide for the sums to give them.", "The highest power factor is sought among the dopings of 10¹⁷ to 10²¹ per cm³ that give the coefficient the carriers' own sign, and leave the Fermi level within 0.5 eV of the gap. At 600 and 900 K it is still rising at one of those limits."]}, "run_times": {"this_property": ["r²SCAN+U+SOC single point with band energies, 3 runs (22 atoms, 4×4×4 k-mesh): from 10 s (bands at 7 k-points) to 25 s (bands at 64 k-points) on 16 vCPUs (AMD EPYC), summing to 50 s.", "BoltzTraP2, band interpolation and Boltzmann transport (22 atoms, 15 bands, 51 irreducible k-points): 8 s on 4 vCPUs (AMD EPYC).", "BoltzTraP2, band interpolation and search for valleys (22 atoms, 15 bands, 51 irreducible k-points): 3 s on 4 vCPUs (AMD EPYC).", "Together these used 14 vCPU-minutes."]}}